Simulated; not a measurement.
{"formula": "Mg4In2Bi", "space_group": "I-42d", "property": "Bader charges", "method": {"name": "r²SCAN, with Bader's analysis of the density", "program": "our DFT code", "known_error": "In our tests on over 100 crystals, our DFT code's and VASP's mean charges of an element differed by 0.01 e in the median, and by about 0.3 e at most, in perchlorates, where our DFT code's match a calculation with all the electrons."}, "notes": ["A Bader charge is not an oxidation state: in a salt it's usually smaller, and in an alloy it also counts how the atoms share the space.", "Our own script averages the atoms' charges, and gives any maximum of the density on a bond between two like atoms of a non-metal or metalloid to those atoms.", "Electrons between the atoms, as in an electride, count as an atom's unless the density has a maximum there.", "The values leave out spin–orbit coupling."], "values": {"mean_charges_e": {"Mg": 1.4, "In": -1.8, "Bi": -2.01}, "mean_basin_volumes_Å3": {"Mg": 8.9, "In": 45.2, "Bi": 49.5}}, "structure": {"cell": {"a": 8.779, "c": 9.104}, "sites": [["Mg", "16e", 0.0835, 0.1669, 0.293], ["In", "8d", 0.3813, 0.25, 0.125], ["Bi", "4a", 0, 0, 0]], "relaxed_in": "r²SCAN", "starting_structure": "a calculated one from the Alexandria database"}, "ground_state": {"method": "r²SCAN", "program": "our DFT code", "energy_above_hull_meV_per_atom": 138, "magnetic_order": "none"}, "run_times": {"this_property": ["Our DFT code, r²SCAN single point with Bader charges (14 atoms, 256 k-points): 1.8 min on 4 vCPUs (Intel Xeon)."]}}